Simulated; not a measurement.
{"formula": "Co3Al3Si4", "space_group": "Im-3m", "property": "phonon-limited electrical resistivity", "method": {"name": "Harmonic phonons and their coupling to the electrons by linear response in r²SCAN, without spin–orbit coupling, and then the Boltzmann equation, whose result our own script scales to the converged plasma energy", "program": "dft", "known_error": "In our tests it gave 0.35 to 1.6 times the measured resistivities of 37 compounds, and typically 0.85 times."}, "notes": ["The mesh of phonons stands for a supercell 14 Å wide. The electrons' smearing of 0.4 eV, with which the phonons were calculated, can hide a weak charge-density wave. For the sums over the Fermi surface, the phonons and their coupling were interpolated onto a much denser mesh.", "The wire is a square one along an edge of the cubic cell, whose walls scatter every electron diffusely. Wires in other directions may differ: in our two tests on cubic metals, they gave up to 7% more in NiAl, and about twice as much in ReO₃.", "In our tests on 20 superconductors, λ in r²SCAN was typically 1.5 times the value inferred from experiment.", "The remaining notes are on the crystal's structure and ground state.", "r²SCAN puts the magnetic metals Cr, Fe and Co too low in energy beside many of their compounds, so one that has been made can seem unstable, most of all where that element is among its competing phases."], "caution": "Some of these results are doubtful; see the notes after them.", "values": {"resistivity_300K_microohm_cm": 30, "resistivity_rise_300K_percent_per_K": 0.4, "resistivity_77K_microohm_cm": 3.4, "resistivity_of_8nm_wire_along_best_of_three_axes_300K_microohm_cm": 57, "current_weighted_mean_free_path_300K_nm": 7.5, "drude_lifetime_300K_fs": 14, "electronic_thermal_conductivity_by_wiedemann_franz_300K_W_per_m_K": 24, "plasma_energy_eV": 3.4, "root_mean_square_fermi_speed_1e6_m_per_s": 0.49, "states_of_both_spins_at_fermi_level_per_eV_per_atom": 0.24, "electron_phonon_coupling_lambda": 0.31, "transport_electron_phonon_coupling": 0.33, "phonon_energy_below_which_half_of_the_transport_coupling_lies_meV": 25, "phonon_energy_below_which_half_of_the_resistivity_at_77K_lies_meV": 15}, "structure": {"cell": {"a": 8.037}, "sites": [["Co", "12e", 0.3349, 0, 0], ["Al", "12d", 0.25, 0, 0.5], ["Si", "16f", 0.1608, 0.1608, 0.1608]], "relaxed_in": "r²SCAN", "starting_structure": "a calculated one from the Materials Project"}, "ground_state": {"method": "r²SCAN", "program": "dft", "energy_above_hull_meV_per_atom": 41, "magnetic_order": "none"}, "notes_on_the_results": {"notes": ["The density of states is averaged over much less than 0.1 eV, and a mean over that range differs from it.", "In μΩ cm, the resistivity is 1207 times the transport coupling, λ_tr, over the square of the plasma energy in eV, times 0.90 for how fully 300 K excites the phonons, and times 0.99 for the rest: the current favours the states that scatter least, and the bands change within kT of the Fermi level. The rise with temperature and the value at 77 K are by Ziman's formula, which at 77 K lay 10 to 80% above the full Boltzmann equation in our tests.", "The mean free path isn't scaled to the converged plasma energy, and its convergence with the mesh for the Fermi surface wasn't checked. With an eighth of the points on the mesh for the Fermi surface, the resistivity comes out 5% lower, and the wire's differs by 2%. The full mesh's density of states is within 3% of the converged one. The phonons' own mesh wasn't refined."]}, "run_times": {"this_property": ["r²SCAN single point, 2 runs (20 atoms): 7 s (32 k-points) and 13 s (7×7×7 k-mesh) on 4 vCPUs (Intel Xeon).", "r²SCAN relaxation (20 atoms, 6×6×6 k-mesh, 2 steps): 11 s on 4 vCPUs (AMD EPYC).", "r²SCAN DFPT electron–phonon coupling with its ground state, Boltzmann resistivity and Eliashberg equations (20 atoms, 4×4×4 k-mesh, 2×2×2 q-mesh, 12×12×12 fine k- and q-mesh): 16 min on 60 vCPUs (AMD EPYC).", "Together these used 16 vCPU-hours."]}}